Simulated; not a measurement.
{"material": "amorphous Lu₀.₉Si₀.₁O₁.₅₅ on Ge", "family": "amorphous insulators on silicon, germanium and other cubic channels", "design": {"channel": "Ge", "host": "Lu", "guest": "Si", "share": 0.1, "nitrogen": 0}, "what": "one periodic stack of amorphous Lu₀.₉Si₀.₁O₁.₅₅ and Ge(001), with two interfaces", "formula": "Lu44Ge88O92Si5", "method": "A stack is periodic, with two abrupt interfaces on Ge(001), and has no native oxide, interlayer, hydrogen or fixed charge. The insulator has just enough extra anions to take the electrons of the faces' cut bonds. The insulator was melted and quenched between the faces by the learned potential PET-MAD, with every mass set to 25 u, under restraints that keep the channel whole, its back bonds free of anions, the anions apart and the film unpolarised. Then r²SCAN relaxed it for up to about eight steps at one k-point, with the channel's inner planes held, and lined up the two sides by the potentials at their atoms. The insulator's edges are medians over 6 cells of the glass alone, which PET-MAD quenched and r²SCAN relaxed. They are from PBE0 with 1/ε∞ of exact exchange, in one snapshot of PET-MAD's zero-point and 300 K vibrations. The channel's edges are HSE06's at r²SCAN's lattice, with the valence edge raised as spin–orbit coupling raises r²SCAN's. The code is our DFT code, but for the channel's lattice and spin–orbit shift and the glass's ε∞, which are VASP's.", "check_against_measurements": {"summary": "This method failed its check, against internal photoemission from one group on 12 channels and photoemission from seven groups on silicon. Between channels, a change in the insulator's conduction edge over the channel's valence edge was 0.68 eV off (root mean square), where 0.5 was allowed and predicting no change gives 0.70. A change of insulator was 0.69 eV off for electrons, against 0.64, and 0.87 for holes, against 0.92. Without silica, both were about twice as far off as predicting no change. Against internal photoemission, the conduction edges of insulators other than silica lay 0.5 eV too low on silicon, on average, and 0.5 eV too high on germanium. Barriers for holes were 0.7 eV too high on average, and Al₂O₃'s and HfO₂'s on silicon 0.9 to 2.3 eV too high. Nine of the alloy channels weren't compared, SiGe among them. The channel's gap, which the barrier for electrons subtracts, is unchecked, as are the density, the permittivity and the bonds.", "properties": {}}, "caveats": ["The potential feels no long-range field, and it sets where the ions near the interface end up, and so the interface's dipole. Melting eight pairs again in r²SCAN moved their mean barriers by up to 0.7 eV, and the standard errors leave that out.", "A stack has a gap if r²SCAN gives it over 0.3 eV at its one k-point. The others are averaged in, and the mean is unsound if they are the majority.", "By our own rule, a cell is partly crystallised if its cations' strongest Bragg peak is over half a perfect crystal's. Glassy ones have 0.15 to 0.4 of it, and some lie between.", "The hybrid's gaps of these glasses can miss those of real films by about 2 eV either way. Silica's is 9.9 eV against a measured 8.9 (Afanas'ev and Stesmans, 2000)."], "this_stack": {"electron_barrier_ev": 2.229, "hole_barrier_ev": 3.031, "r2scan_gap_at_one_k_point_ev": 0.756}, "mean_of_all_stacks": {"electron_barrier_ev": 2.788, "hole_barrier_ev": 2.473, "percent_with_a_gap": 80.0}, "partly_crystallised": false, "strongest_bragg_peak_of_the_cations": 0.177, "mean_atom_of_the_channel_faces": {"bonds_to_insulator_anions": 2.125, "bonds_to_insulator_cations": 0.0, "bonds_along_the_face": 0.0, "share_with_under_four_bonds": 0.0}, "largest_force_left_ev_angstrom": 0.087, "quench_ps": 13.8, "structure_from_learned_potential": {"lattice_angstrom": [[11.361, 0.0, 0.0], [0.0, 11.361, 0.0], [0.0, 0.0, 30.997]], "sites_fractional": [["Ge", 0.004, 0.9717, 0.4456], ["Ge", 0.2923, 0.2716, 0.4582], ["Ge", 0.022, 0.5254, 0.4528], ["Ge", 0.2625, 0.7051, 0.479], ["Ge", 0.5161, 0.0281, 0.4647], ["Ge", 0.7493, 0.221, 0.4619], ["Ge", 0.5015, 0.4798, 0.4574], ["Ge", 0.7758, 0.7834, 0.4638], ["Ge", 0.1368, 0.3756, 0.4144], ["Ge", 0.3847, 0.126, 0.4107], ["Ge", 0.1526, 0.8473, 0.4117], ["Ge", 0.3783, 0.6222, 0.4165], ["Ge", 0.6418, 0.3695, 0.4146], ["Ge", 0.8809, 0.1197, 0.4097], ["Ge", 0.6233, 0.8797, 0.4185], ["Ge", 0.8763, 0.6406, 0.4126], ["Ge", 0.0043, 0.2538, 0.3678], ["Ge", 0.25, 0.9997, 0.3673], ["Ge", 0.0052, 0.7556, 0.3651], ["Ge", 0.2533, 0.5037, 0.3674], ["Ge", 0.5088, 0.2538, 0.3668], ["Ge", 0.7461, 0.9983, 0.3672], ["Ge", 0.5006, 0.7528, 0.3706], ["Ge", 0.7552, 0.5045, 0.3687], ["Ge", 0.125, 0.125, 0.3207], ["Ge", 0.375, 0.375, 0.3207], ["Ge", 0.125, 0.625, 0.3207], ["Ge", 0.375, 0.875, 0.3207], ["Ge", 0.625, 0.125, 0.3207], ["Ge", 0.875, 0.375, 0.3207], ["Ge", 0.625, 0.625, 0.3207], ["Ge", 0.875, 0.875, 0.3207], ["Ge", 0.0, 0.0, 0.2749], ["Ge", 0.25, 0.25, 0.2749], ["Ge", 0.0, 0.5, 0.2749], ["Ge", 0.25, 0.75, 0.2749], ["Ge", 0.5, 0.0, 0.2749], ["Ge", 0.75, 0.25, 0.2749], ["Ge", 0.5, 0.5, 0.2749], ["Ge", 0.75, 0.75, 0.2749], ["Ge", 0.125, 0.375, 0.2291], ["Ge", 0.375, 0.125, 0.2291], ["Ge", 0.125, 0.875, 0.2291], ["Ge", 0.375, 0.625, 0.2291], ["Ge", 0.625, 0.375, 0.2291], ["Ge", 0.875, 0.125, 0.2291], ["Ge", 0.625, 0.875, 0.2291], ["Ge", 0.875, 0.625, 0.2291], ["Ge", 0.0, 0.25, 0.1833], ["Ge", 0.25, 0.0, 0.1833], ["Ge", 0.0, 0.75, 0.1833], ["Ge", 0.25, 0.5, 0.1833], ["Ge", 0.5, 0.25, 0.1833], ["Ge", 0.75, 0.0, 0.1833], ["Ge", 0.5, 0.75, 0.1833], ["Ge", 0.75, 0.5, 0.1833], ["Ge", 0.125, 0.125, 0.1374], ["Ge", 0.375, 0.375, 0.1374], ["Ge", 0.125, 0.625, 0.1374], ["Ge", 0.375, 0.875, 0.1374], ["Ge", 0.625, 0.125, 0.1374], ["Ge", 0.875, 0.375, 0.1374], ["Ge", 0.625, 0.625, 0.1374], ["Ge", 0.875, 0.875, 0.1374], ["Ge", 0.9939, 0.0095, 0.0927], ["Ge", 0.2499, 0.2507, 0.0916], ["Ge", 0.9964, 0.5058, 0.0892], ["Ge", 0.2465, 0.7503, 0.0913], ["Ge", 0.4985, 0.005, 0.0905], ["Ge", 0.7471, 0.2525, 0.091], ["Ge", 0.4985, 0.5069, 0.0906], ["Ge", 0.7375, 0.7561, 0.0874], ["Ge", 0.1197, 0.3692, 0.0463], ["Ge", 0.3823, 0.1362, 0.0448], ["Ge", 0.1251, 0.889, 0.0501], ["Ge", 0.3652, 0.6239, 0.0438], ["Ge", 0.6356, 0.3914, 0.0462], ["Ge", 0.8652, 0.1258, 0.0441], ["Ge", 0.599, 0.8797, 0.0383], ["Ge", 0.8693, 0.6333, 0.0421], ["Ge", 0.9925, 0.2526, 0.9986], ["Ge", 0.2305, 0.0313, 0.0034], ["Ge", 0.9793, 0.7918, 0.0056], ["Ge", 0.2681, 0.4647, 0.0013], ["Ge", 0.5025, 0.2801, 0.0017], ["Ge", 0.7575, 0.984, 0.9964], ["Ge", 0.4478, 0.761, 0.9903], ["Ge", 0.7749, 0.4849, 0.9936], ["O", 0.6371, 0.61, 0.6069], ["Lu", 0.844, 0.2604, 0.8126], ["Lu", 0.7763, 0.4987, 0.6388], ["Lu", 0.2962, 0.0189, 0.785], ["O", 0.7801, 0.7205, 0.888], ["O", 0.0869, 0.4122, 0.8548], ["O", 0.3472, 0.7679, 0.9447], ["O", 0.3708, 0.9535, 0.7238], ["Lu", 0.3526, 0.3832, 0.9037], ["Lu", 0.2332, 0.0224, 0.5208], ["O", 0.8277, 0.2315, 0.5128], ["O", 0.0523, 0.7808, 0.5656], ["O", 0.8802, 0.9037, 0.4759], ["O", 0.008, 0.1005, 0.5809], ["O", 0.3328, 0.1921, 0.7963], ["Lu", 0.7017, 0.0314, 0.7648], ["O", 0.0902, 0.6957, 0.7194], ["O", 0.3446, 0.6342, 0.778], ["O", 0.48, 0.253, 0.8765], ["O", 0.6081, 0.3101, 0.6826], ["O", 0.2476, 0.8416, 0.5056], ["O", 0.5797, 0.2543, 0.9534], ["O", 0.2899, 0.2232, 0.5974], ["O", 0.1164, 0.5704, 0.7951], ["Si", 0.4659, 0.0295, 0.6954], ["O", 0.4436, 0.0089, 0.5157], ["Lu", 0.6245, 0.6441, 0.9126], ["O", 0.4238, 0.9892, 0.6475], ["O", 0.5778, 0.6973, 0.9726], ["Lu", 0.5085, 0.2314, 0.807], ["O", 0.6563, 0.7676, 0.7021], ["O", 0.2263, 0.2516, 0.8965], ["Lu", 0.8541, 0.142, 0.902], ["O", 0.9969, 0.1815, 0.8492], ["Lu", 0.7802, 0.7496, 0.5807], ["O", 0.4031, 0.429, 0.5809], ["Lu", 0.018, 0.995, 0.8279], ["O", 0.8575, 0.923, 0.7252], ["O", 0.1844, 0.2516, 0.6724], ["O", 0.8642, 0.8763, 0.9794], ["O", 0.6083, 0.4067, 0.8203], ["O", 0.4246, 0.1702, 0.6974], ["O", 0.3468, 0.865, 0.8243], ["O", 0.4092, 0.3635, 0.4808], ["O", 0.555, 0.1451, 0.5899], ["O", 0.9035, 0.3987, 0.9821], ["Lu", 0.675, 0.4068, 0.7526], ["Lu", 0.423, 0.2608, 0.5552], ["O", 0.4739, 0.3664, 0.7476], ["O", 0.1944, 0.0464, 0.8497], ["O", 0.1492, 0.809, 0.8764], ["Lu", 0.1796, 0.6647, 0.9243], ["O", 0.686, 0.222, 0.7714], ["O", 0.2493, 0.6017, 0.8634], ["O", 0.6082, 0.0228, 0.6995], ["O", 0.3021, 0.4151, 0.8301], ["Lu", 0.9503, 0.7895, 0.8983], ["O", 0.8302, 0.6684, 0.7516], ["Lu", 0.0497, 0.6042, 0.5485], ["O", 0.8861, 0.0845, 0.7842], ["O", 0.8416, 0.93, 0.5774], ["O", 0.9699, 0.4704, 0.5027], ["O", 0.7298, 0.0532, 0.946], ["Lu", 0.3071, 0.9063, 0.8937], ["Lu", 0.4948, 0.9565, 0.5842], ["O", 0.5208, 0.0425, 0.793], ["Lu", 0.4761, 0.5849, 0.5584], ["Lu", 0.0075, 0.4875, 0.7375], ["Lu", 0.0131, 0.9174, 0.6125], ["Lu", 0.182, 0.2484, 0.8291], ["Lu", 0.5305, 0.8829, 0.8306], ["O", 0.8028, 0.3194, 0.6135], ["O", 0.9635, 0.9889, 0.8944], ["O", 0.5038, 0.5016, 0.8915], ["Lu", 0.6407, 0.3645, 0.889], ["O", 0.3841, 0.3963, 0.6733], ["O", 0.1657, 0.3665, 0.7525], ["O", 0.0496, 0.358, 0.5935], ["O", 0.9843, 0.2367, 0.9398], ["O", 0.9403, 0.8071, 0.8229], ["O", 0.2741, 0.2042, 0.5088], ["Lu", 0.0528, 0.6416, 0.6525], ["O", 0.0762, 0.0448, 0.6627], ["O", 0.8589, 0.4094, 0.7718], ["O", 0.8841, 0.5654, 0.5828], ["O", 0.6971, 0.1622, 0.8641], ["O", 0.736, 0.7427, 0.5153], ["O", 0.2191, 0.4912, 0.9478], ["Lu", 0.7609, 0.9075, 0.6664], ["Lu", 0.249, 0.8, 0.7049], ["Lu", 0.9911, 0.2185, 0.6349], ["O", 0.0064, 0.6065, 0.9055], ["O", 0.1354, 0.1357, 0.7504], ["O", 0.5663, 0.5387, 0.5029], ["Lu", 0.9624, 0.0776, 0.7192], ["O", 0.1621, 0.502, 0.6816], ["O", 0.1674, 0.8098, 0.6449], ["Lu", 0.9663, 0.7957, 0.754], ["O", 0.1371, 0.8895, 0.7713], ["O", 0.3744, 0.6729, 0.6867], ["O", 0.2617, 0.9688, 0.5841], ["O", 0.112, 0.1285, 0.9896], ["Lu", 0.3099, 0.5152, 0.7232], ["O", 0.1708, 0.586, 0.5986], ["O", 0.3852, 0.3703, 0.9787], ["O", 0.5683, 0.702, 0.8482], ["O", 0.8321, 0.0965, 0.6618], ["O", 0.6343, 0.125, 0.4817], ["O", 0.8291, 0.3429, 0.8773], ["O", 0.1133, 0.6374, 0.4798], ["Lu", 0.9003, 0.3733, 0.5546], ["Si", 0.1313, 0.2576, 0.7215], ["Lu", 0.8952, 0.0518, 0.5314], ["O", 0.9888, 0.2691, 0.7087], ["Lu", 0.5696, 0.1067, 0.9096], ["O", 0.6814, 0.5416, 0.6977], ["Lu", 0.2363, 0.4045, 0.623], ["O", 0.2633, 0.0124, 0.9474], ["O", 0.0578, 0.0425, 0.4933], ["O", 0.7002, 0.8768, 0.8023], ["Lu", 0.6815, 0.1918, 0.6378], ["Lu", 0.477, 0.5559, 0.8206], ["O", 0.4913, 0.9499, 0.8916], ["O", 0.9213, 0.5244, 0.6778], ["Si", 0.1832, 0.5005, 0.8342], ["O", 0.7239, 0.4953, 0.9391], ["Lu", 0.9667, 0.4282, 0.9101], ["Lu", 0.2557, 0.09, 0.6399], ["Si", 0.4709, 0.3099, 0.6988], ["Lu", 0.1228, 0.1148, 0.9161], ["Si", 0.6992, 0.6541, 0.7296], ["Lu", 0.7571, 0.7148, 0.8206], ["O", 0.8954, 0.7858, 0.6437], ["O", 0.636, 0.8595, 0.6165], ["O", 0.3111, 0.6341, 0.5273], ["O", 0.6265, 0.6092, 0.7723], ["Lu", 0.2474, 0.7705, 0.5802], ["O", 0.0633, 0.7784, 0.9589], ["Lu", 0.2093, 0.7395, 0.813], ["Lu", 0.5326, 0.7154, 0.6497], ["O", 0.4344, 0.7612, 0.5915]]}, "structure_after_r2scan": {"lattice_angstrom": [[11.361, 0.0, 0.0], [0.0, 11.361, 0.0], [0.0, 0.0, 30.997]], "sites_fractional": [["Ge", 0.0074, 0.9607, 0.4448], ["Ge", 0.2942, 0.2609, 0.4565], ["Ge", 0.0232, 0.513, 0.4521], ["Ge", 0.2657, 0.6865, 0.4783], ["Ge", 0.5191, 0.0182, 0.4622], ["Ge", 0.7517, 0.2085, 0.4606], ["Ge", 0.5053, 0.4669, 0.4573], ["Ge", 0.7799, 0.772, 0.4619], ["Ge", 0.1387, 0.3679, 0.4139], ["Ge", 0.386, 0.1179, 0.4094], ["Ge", 0.1567, 0.8391, 0.411], ["Ge", 0.3833, 0.6115, 0.4166], ["Ge", 0.6454, 0.3614, 0.4141], ["Ge", 0.8858, 0.1107, 0.4095], ["Ge", 0.6274, 0.8706, 0.4177], ["Ge", 0.8813, 0.6316, 0.412], ["Ge", 0.0027, 0.2505, 0.367], ["Ge", 0.2468, 0.9958, 0.3663], ["Ge", 0.005, 0.7537, 0.3646], ["Ge", 0.2528, 0.5007, 0.3671], ["Ge", 0.5079, 0.2507, 0.3661], ["Ge", 0.7459, 0.9958, 0.3666], ["Ge", 0.4993, 0.749, 0.3698], ["Ge", 0.7543, 0.5014, 0.3677], ["Ge", 0.125, 0.125, 0.3207], ["Ge", 0.375, 0.375, 0.3207], ["Ge", 0.125, 0.625, 0.3207], ["Ge", 0.375, 0.875, 0.3207], ["Ge", 0.625, 0.125, 0.3207], ["Ge", 0.875, 0.375, 0.3207], ["Ge", 0.625, 0.625, 0.3207], ["Ge", 0.875, 0.875, 0.3207], ["Ge", 0.0, 0.0, 0.2749], ["Ge", 0.25, 0.25, 0.2749], ["Ge", 0.0, 0.5, 0.2749], ["Ge", 0.25, 0.75, 0.2749], ["Ge", 0.5, 0.0, 0.2749], ["Ge", 0.75, 0.25, 0.2749], ["Ge", 0.5, 0.5, 0.2749], ["Ge", 0.75, 0.75, 0.2749], ["Ge", 0.125, 0.375, 0.2291], ["Ge", 0.375, 0.125, 0.2291], ["Ge", 0.125, 0.875, 0.2291], ["Ge", 0.375, 0.625, 0.2291], ["Ge", 0.625, 0.375, 0.2291], ["Ge", 0.875, 0.125, 0.2291], ["Ge", 0.625, 0.875, 0.2291], ["Ge", 0.875, 0.625, 0.2291], ["Ge", 0.0, 0.25, 0.1833], ["Ge", 0.25, 0.0, 0.1833], ["Ge", 0.0, 0.75, 0.1833], ["Ge", 0.25, 0.5, 0.1833], ["Ge", 0.5, 0.25, 0.1833], ["Ge", 0.75, 0.0, 0.1833], ["Ge", 0.5, 0.75, 0.1833], ["Ge", 0.75, 0.5, 0.1833], ["Ge", 0.125, 0.125, 0.1374], ["Ge", 0.375, 0.375, 0.1374], ["Ge", 0.125, 0.625, 0.1374], ["Ge", 0.375, 0.875, 0.1374], ["Ge", 0.625, 0.125, 0.1374], ["Ge", 0.875, 0.375, 0.1374], ["Ge", 0.625, 0.625, 0.1374], ["Ge", 0.875, 0.875, 0.1374], ["Ge", 0.9957, 0.0073, 0.0928], ["Ge", 0.2497, 0.2497, 0.092], ["Ge", 0.9958, 0.5045, 0.0896], ["Ge", 0.2468, 0.7489, 0.0917], ["Ge", 0.4985, 0.0033, 0.0915], ["Ge", 0.7474, 0.2512, 0.0919], ["Ge", 0.4993, 0.5061, 0.0909], ["Ge", 0.7371, 0.7531, 0.0878], ["Ge", 0.1158, 0.3648, 0.0467], ["Ge", 0.3808, 0.1315, 0.0453], ["Ge", 0.1247, 0.8843, 0.0497], ["Ge", 0.3618, 0.6185, 0.0439], ["Ge", 0.6341, 0.3871, 0.0469], ["Ge", 0.8629, 0.1217, 0.0453], ["Ge", 0.5961, 0.8748, 0.0398], ["Ge", 0.8669, 0.6286, 0.0418], ["Ge", 0.9884, 0.2454, 0.9999], ["Ge", 0.2282, 0.0283, 0.0042], ["Ge", 0.978, 0.7859, 0.0066], ["Ge", 0.266, 0.4562, 0.0021], ["Ge", 0.5008, 0.275, 0.0034], ["Ge", 0.7545, 0.9772, 0.9995], ["Ge", 0.4455, 0.7539, 0.9909], ["Ge", 0.774, 0.4769, 0.9941], ["O", 0.6347, 0.5946, 0.6073], ["Lu", 0.8424, 0.2447, 0.8137], ["Lu", 0.7731, 0.4811, 0.6386], ["Lu", 0.2918, 0.0058, 0.7845], ["O", 0.7763, 0.7028, 0.888], ["O", 0.0766, 0.3994, 0.8507], ["O", 0.3419, 0.7605, 0.9464], ["O", 0.3683, 0.94, 0.7244], ["Lu", 0.347, 0.3732, 0.9036], ["Lu", 0.239, 0.0058, 0.5181], ["O", 0.8266, 0.22, 0.5122], ["O", 0.0527, 0.7722, 0.5625], ["O", 0.8795, 0.8955, 0.4734], ["O", 0.0029, 0.0836, 0.5806], ["O", 0.3303, 0.1769, 0.7989], ["Lu", 0.701, 0.016, 0.7647], ["O", 0.0932, 0.6889, 0.7172], ["O", 0.3427, 0.6172, 0.7787], ["O", 0.4741, 0.2414, 0.8789], ["O", 0.6058, 0.2922, 0.6815], ["O", 0.2508, 0.8243, 0.5039], ["O", 0.5772, 0.2444, 0.9556], ["O", 0.2866, 0.2085, 0.5963], ["O", 0.1131, 0.5569, 0.7919], ["Si", 0.4635, 0.0132, 0.6952], ["O", 0.4466, 0.9929, 0.5127], ["Lu", 0.6182, 0.6335, 0.9127], ["O", 0.4216, 0.9664, 0.6479], ["O", 0.5777, 0.7007, 0.9713], ["Lu", 0.5065, 0.2148, 0.8086], ["O", 0.6554, 0.7494, 0.7022], ["O", 0.2145, 0.2469, 0.8976], ["Lu", 0.8472, 0.1251, 0.9037], ["O", 0.9931, 0.1663, 0.8517], ["Lu", 0.7736, 0.7351, 0.5797], ["O", 0.4007, 0.4138, 0.5807], ["Lu", 0.0147, 0.9786, 0.8292], ["O", 0.8574, 0.9043, 0.7256], ["O", 0.1836, 0.2354, 0.6711], ["O", 0.8615, 0.8714, 0.9826], ["O", 0.606, 0.3909, 0.8211], ["O", 0.4209, 0.1536, 0.695], ["O", 0.3432, 0.8528, 0.8244], ["O", 0.4089, 0.3528, 0.4796], ["O", 0.5496, 0.1284, 0.5898], ["O", 0.9045, 0.3941, 0.9828], ["Lu", 0.6719, 0.3885, 0.7533], ["Lu", 0.4193, 0.2462, 0.5544], ["O", 0.4749, 0.3428, 0.7481], ["O", 0.1903, 0.0344, 0.8519], ["O", 0.1467, 0.7957, 0.8767], ["Lu", 0.1764, 0.6537, 0.925], ["O", 0.6857, 0.2049, 0.7731], ["O", 0.2365, 0.5867, 0.8633], ["O", 0.6058, 0.0065, 0.6996], ["O", 0.2959, 0.4016, 0.8302], ["Lu", 0.9459, 0.7729, 0.8978], ["O", 0.8281, 0.6504, 0.752], ["Lu", 0.0423, 0.5959, 0.547], ["O", 0.8872, 0.0699, 0.7843], ["O", 0.8361, 0.9148, 0.5748], ["O", 0.9679, 0.4582, 0.5016], ["O", 0.7226, 0.0422, 0.9487], ["Lu", 0.2999, 0.8997, 0.8936], ["Lu", 0.4894, 0.9409, 0.583], ["O", 0.5185, 0.0278, 0.792], ["Lu", 0.4777, 0.5674, 0.5585], ["Lu", 0.0021, 0.4651, 0.7367], ["Lu", 0.0074, 0.9017, 0.6107], ["Lu", 0.1771, 0.2351, 0.8294], ["Lu", 0.527, 0.8724, 0.8316], ["O", 0.8029, 0.301, 0.6135], ["O", 0.9573, 0.9732, 0.896], ["O", 0.4992, 0.4906, 0.8916], ["Lu", 0.6368, 0.3523, 0.8903], ["O", 0.3815, 0.3822, 0.6742], ["O", 0.1639, 0.3492, 0.7517], ["O", 0.0488, 0.3401, 0.5934], ["O", 0.9751, 0.2239, 0.9415], ["O", 0.9368, 0.7901, 0.824], ["O", 0.2759, 0.1895, 0.5066], ["Lu", 0.0508, 0.6261, 0.6518], ["O", 0.0769, 0.0257, 0.6616], ["O", 0.8568, 0.3899, 0.7714], ["O", 0.8796, 0.5497, 0.5821], ["O", 0.6899, 0.1474, 0.8664], ["O", 0.7414, 0.728, 0.5133], ["O", 0.2167, 0.4808, 0.9487], ["Lu", 0.759, 0.8899, 0.6668], ["Lu", 0.2472, 0.7909, 0.7012], ["Lu", 0.9877, 0.2009, 0.6342], ["O", 0.0039, 0.5908, 0.907], ["O", 0.1398, 0.1177, 0.7485], ["O", 0.5709, 0.5182, 0.504], ["Lu", 0.9654, 0.0575, 0.7191], ["O", 0.1582, 0.4862, 0.6803], ["O", 0.1664, 0.7968, 0.6412], ["Lu", 0.9655, 0.7772, 0.7548], ["O", 0.1293, 0.879, 0.7737], ["O", 0.3694, 0.66, 0.6859], ["O", 0.2773, 0.9548, 0.5812], ["O", 0.1111, 0.1265, 0.9907], ["Lu", 0.3039, 0.5033, 0.7225], ["O", 0.1648, 0.5719, 0.5964], ["O", 0.3831, 0.3633, 0.98], ["O", 0.564, 0.69, 0.8478], ["O", 0.831, 0.0773, 0.662], ["O", 0.6356, 0.1149, 0.4803], ["O", 0.8242, 0.3302, 0.8783], ["O", 0.1156, 0.6232, 0.479], ["Lu", 0.9009, 0.3598, 0.5545], ["Si", 0.1321, 0.2403, 0.7202], ["Lu", 0.8935, 0.0371, 0.5297], ["O", 0.9888, 0.2508, 0.7082], ["Lu", 0.562, 0.0951, 0.9121], ["O", 0.6803, 0.522, 0.6983], ["Lu", 0.2321, 0.3896, 0.622], ["O", 0.2607, 0.007, 0.9483], ["O", 0.0602, 0.027, 0.4935], ["O", 0.6985, 0.865, 0.8037], ["Lu", 0.6797, 0.1726, 0.6371], ["Lu", 0.4764, 0.5412, 0.8201], ["O", 0.4856, 0.9386, 0.8926], ["O", 0.9178, 0.5113, 0.6775], ["Si", 0.1767, 0.4869, 0.832], ["O", 0.7139, 0.4845, 0.9412], ["Lu", 0.9682, 0.4114, 0.9089], ["Lu", 0.2559, 0.0735, 0.6384], ["Si", 0.4688, 0.2931, 0.6984], ["Lu", 0.116, 0.1058, 0.917], ["Si", 0.6975, 0.6354, 0.7297], ["Lu", 0.7527, 0.7008, 0.8205], ["O", 0.8906, 0.7695, 0.641], ["O", 0.6329, 0.845, 0.6164], ["O", 0.3156, 0.6166, 0.5261], ["O", 0.624, 0.5925, 0.7725], ["Lu", 0.2479, 0.755, 0.5778], ["O", 0.0575, 0.767, 0.9593], ["Lu", 0.2077, 0.7267, 0.8128], ["Lu", 0.5291, 0.7022, 0.6493], ["O", 0.4336, 0.7431, 0.5905]]}, "definitions": "The barrier for holes is the channel's valence edge less the insulator's, and that for electrons is the insulator's conduction edge less the channel's. By our own rule, the glass's valence edge passes over one filled level for every 20 anions, which in oxides usually puts it 0.2 to 0.7 eV under the highest, and with nitrogen can put it further. Its conduction edge passes over up to as many empty levels that are spread over fewer than ten atoms.", "run_times": ["r²SCAN and HSE06 on the channel's crystal in our DFT code (8 atoms): 44 s on 16 vCPUs (Intel Xeon).", "melt, quench and vibrations of the glass with PET-MAD, 6 runs (102 atoms): 2,100 to 2,197 s each on 4 vCPUs (AMD EPYC).", "r²SCAN relaxation of the glass in our DFT code, 6 runs (102 atoms): 210 to 1,377 s each on 16 vCPUs (AMD EPYC, Intel Xeon).", "levels of the glass in our DFT code, once with HSE06 and twice with dielectric-dependent PBE0, 6 runs (102 atoms): 785 to 1,165 s each on 16 vCPUs (AMD EPYC, Intel Xeon).", "melt and quench of the insulator on the channel with PET-MAD, 10 runs (229 atoms): 571 to 1,456 s each on 16 vCPUs (AMD EPYC, Intel Xeon).", "r²SCAN relaxation of the stack in our DFT code, 10 runs (229 atoms): 419 to 1,132 s each on 16 vCPUs (Intel Xeon)."]}